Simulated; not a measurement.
{"material": "Nb on InGaAs₂(110)", "family": "semiconductors under one contact", "design": {"semiconductor": "InGaAs2", "face": "(110)", "contact": "Nb"}, "name": "Nb on InGaAs₂(110)", "semiconductor": "InGaAs2", "semiconductor_face": "(110)", "contact": "Nb", "contact_structure": "bcc", "contact_space_group": "Im-3m", "spin": "none, so any magnetic order is left out", "terminating_element": null, "segregated_element": null, "method": "Periodic cells of alternating semiconductor and contact, each with two interfaces and its own orientation of the contact, which takes the strain. The learned potential PET-MAD chose each cell's endings and arrangement. Our DFT code then relaxed all but the semiconductor's middle in r²SCAN (PAW, 480 eV). A barrier joins r²SCAN's Fermi level to the bulk's HSE06 band edges through the electrostatic potential in that middle, with spin–orbit coupling in the valence edge. It and the interface energy are means of the cell's two interfaces. The interface energy is against the bulk semiconductor and the strained contact, whose strain energy is the learned potential's, at the chemical potentials given, which are in the middle of any range that is left free, and against the pure element for any added atoms. That with no reservoir has each cell at the potentials that favour it least, of those that the two crystals allow with the difference between the two mixed elements held as given. A relaxation has settled once its forces are under 0.12 eV/Å and the next step promises under 0.03 eV, or once they are under 0.35 eV/Å and two steps have gained under 0.03 eV.", "check_against_measurements": {"summary": "The calculated electron barriers were compared with 84 published values, for cleanly laid metals and a few silicides on 16 semiconductors, and their difference between two semiconductors under one contact was 0.42 eV off (root mean square), or 0.38 eV without two partly finished cases. Diamond, SiC, GaN and ZnO were then set aside, as their barriers had been 0.6 to 1.2 eV off in separate checks of changing the contact, and on the other eleven it was 0.30 eV off, against 0.58 eV for predicting none, with barriers that were 0.16 eV too low on average, and nearly 0.4 eV on ZnS, ZnTe and CdTe. The difference between two contacts on one III–V crystal was worse than predicting none, and so was that between two nitrides or other such compounds on Si or Ge. On Ge, counting a later comparison, six of the seven contacts that were calculated under 0.35 eV measure 0.49 to 0.60. The ordered alloys, InAs, GaSb, AlSb, AlP, BP, BAs, BeTe, CdSe, the polar faces of CdS, compound contacts on any of these but Si and Ge, hole barriers, interface energies and the effect of changing the face are unchecked.", "properties": {"electron barrier": {"bar": "missed, with an error in a change of 0.42 eV, against a bar of 0.40 and 1.50 for predicting no change, once two partly finished cases are counted", "least_change_taken_as_resolved": "0.45 eV"}}, "failed": {"a barrier's change between two contacts on one III–V crystal": "an error in a change of 0.22 eV, against a bar of 0.40 and 0.17 for predicting no change", "a barrier's change between two nitrides or other such compounds on Si or Ge": "an error in a change of 0.36 eV, against a bar of 0.40 and 0.26 for predicting no change"}}, "notes": ["arsenic's chemical potential is against its layers as r²SCAN relaxed them, which lie much further apart than in grey arsenic", "every interface is clean and at 0 K; the search lets the outer 3 to 4 Å of each crystal mix, which for a reactive metal can take up most or all of the contact, as that may be only 11 Å thick", "the search is short and can miss the lowest arrangement, and the barriers have no image lowering or band bending", "the k-mesh is shifted to leave out the zone's centre, so states at a band's very edge aren't sampled; a negative barrier means that the Fermi level lies in the band, and its size is rough", "VASP supplied the band edges' small steps from the k-mesh to the true extrema, and the spin–orbit shift", "the two mixed elements' chemical potentials differ as the energies of formation of InAs and GaAs do, or as nearly as the contact allows", "InGaAs₂ is an ordered crystal, which stands for the alloy with equal parts"], "caution": "Some of these results are doubtful; see the notes after them.", "electron_barrier_eV": -0.09, "hole_barrier_eV": 0.61, "hse06_band_gap_eV": 0.52, "interface_energy_J_per_m2": 0.25, "interface_energy_with_no_reservoir_J_per_m2": 0.38, "values_are": "means over the cells", "cells_without_a_result": 0, "barrier_standard_error_eV": 0.08, "barrier_standard_error_is": "from the difference between a cell's two interfaces", "chemical_potentials_against_the_elements_eV": {"In": -0.36, "Ga": -0.49, "As": -0.36, "Nb": 0.0}, "cells": [{"contact_face": "(100)", "contact_strains_percent": [3.0, -2.7], "area_angstrom2": 98.4, "formula": "As46Ga21In22Nb73", "electron_barrier_eV": 0.02, "hole_barrier_eV": 0.5, "interface_energy_J_per_m2": 0.11, "rough_electron_barriers_at_the_semiconductors_upper_and_lower_faces_from_the_field_in_its_middle_eV": [0.21, -0.17], "depth_of_the_deepest_atom_whose_bonding_differs_from_the_bulks_angstrom": 4.6, "k_mesh": [4, 4, 1], "largest_force_eV_per_angstrom": 0.072, "relaxation_settled": true, "thickest_mixed_layer_angstrom": 1.9, "contact_atoms": 73, "contact_atoms_over_3.6_angstrom_from_the_semiconductors": 37, "structure_from_the_learned_potential": {"lattice_angstrom": [[8.308, 5.92, 0.0], [-8.308, 5.92, 0.0], [3.861, 0.84, 35.824]], "species": ["Nb", "Nb", "Nb", "Nb", "Nb", "Nb", "Nb", "Nb", "Nb", "Nb", "Nb", "Nb", "Nb", "Nb", "Nb", "Nb", "Nb", "Nb", "As", "As", "As", "As", "As", "As", "As", "Ga", "In", "In", "In", "In", "Ga", "Ga", "As", "Ga", "As", "As", "As", "Ga", "As", "In", "As", "In", "As", "In", "As", "In", "Ga", "As", "Ga", "As", "Ga", "As", "Ga", "As", "As", "In", "As", "In", "As", "In", "As", "In", "Ga", "As", "Ga", "As", "Ga", "As", "Ga", "As", "As", "In", "As", "In", "As", "In", "As", "In", "Ga", "As", "Ga", "As", "Ga", "As", "Ga", "As", "As", "As", "As", "As", "In", "In", "In", "In", "Ga", "Ga", "Ga", "Nb", "Ga", "In", "In", "As", "As", "As", "As", "As", "As", "As", "Nb", "Nb", "Nb", "Nb", "Nb", "Nb", "Nb", "Nb", "Nb", "Nb", "Nb", "Nb", "Nb", "Nb", "Nb", "Nb", "Nb", "Nb", "Nb", "Nb", "Nb", "Nb", "Nb", "Nb", "Nb", "Nb", "Nb", "Nb", "Nb", "Nb", "Nb", "Nb", "Nb", "Nb", "Nb", "Nb", "Nb", "Nb", "Nb", "Nb", "Nb", "Nb", "Nb", "Nb", "Nb", "Nb", "Nb", "Nb", "Nb", "Nb", "Nb", "Nb", "Nb", "Nb"], "cartesian_positions_angstrom": [[-2.554, 2.747, -13.86], [-1.626, 9.937, -13.853], [3.911, 6.004, -13.841], [-5.295, 4.684, -13.83], [1.165, 7.985, -13.824], [0.245, 0.745, -13.848], [-0.705, 5.336, -13.807], [2.044, 3.366, -13.787], [-3.497, 7.304, -13.767], [6.201, 6.344, -12.341], [0.736, 10.269, -12.175], [-0.303, 3.055, -12.131], [3.51, 8.338, -12.148], [-1.174, 7.683, -12.108], [1.635, 5.681, -12.09], [4.378, 3.728, -12.049], [-5.773, 6.967, -12.058], [-3.018, 4.998, -12.062], [1.164, 7.97, -11.019], [-0.724, 5.389, -11.005], [2.047, 3.351, -10.957], [-1.552, 10.07, -10.994], [-3.468, 7.324, -10.948], [3.984, 6.095, -10.974], [-5.283, 4.657, -10.892], [0.122, 0.73, -10.931], [-2.343, 2.351, -10.028], [-3.473, 9.55, -8.884], [1.249, 9.763, -8.815], [0.229, 3.8, -8.874], [4.209, 5.873, -7.293], [0.166, 11.846, -7.253], [6.292, 7.287, -7.457], [0.07, 5.993, -7.21], [-2.083, 7.434, -7.478], [2.132, 7.41, -7.434], [-6.207, 7.505, -7.506], [-4.168, 6.352, -6.839], [-4.154, 4.557, -5.193], [2.077, 8.88, -5.193], [0.0, 10.478, -5.193], [-2.077, 8.88, -5.193], [0.0, 4.557, -5.193], [-2.077, 2.96, -5.193], [4.154, 4.557, -5.193], [2.077, 2.96, -5.193], [-4.154, 5.92, -3.116], [2.077, 7.283, -3.116], [-8.308, 5.92, -3.116], [-2.077, 7.283, -3.116], [0.0, 5.92, -3.116], [6.231, 7.283, -3.116], [4.154, 5.92, -3.116], [-6.231, 7.283, -3.116], [-4.154, 4.557, -1.038], [2.077, 8.88, -1.038], [0.0, 10.478, -1.038], [-2.077, 8.88, -1.038], [0.0, 4.557, -1.038], [-2.077, 2.96, -1.038], [4.154, 4.557, -1.038], [2.077, 2.96, -1.038], [-4.154, 5.92, 1.038], [2.077, 7.283, 1.038], [-8.308, 5.92, 1.038], [-2.077, 7.283, 1.038], [0.0, 5.92, 1.038], [6.231, 7.283, 1.038], [4.154, 5.92, 1.038], [-6.231, 7.283, 1.038], [-4.154, 4.557, 3.116], [2.077, 8.88, 3.116], [0.0, 10.478, 3.116], [-2.077, 8.88, 3.116], [0.0, 4.557, 3.116], [-2.077, 2.96, 3.116], [4.154, 4.557, 3.116], [2.077, 2.96, 3.116], [-4.154, 5.92, 5.193], [2.077, 7.283, 5.193], [-8.308, 5.92, 5.193], [-2.077, 7.283, 5.193], [0.0, 5.92, 5.193], [6.231, 7.283, 5.193], [4.154, 5.92, 5.193], [-6.231, 7.283, 5.193], [-4.119, 4.568, 7.178], [0.129, 4.506, 7.204], [-0.131, 10.416, 7.262], [4.04, 4.622, 7.329], [2.064, 8.896, 7.325], [-2.227, 8.681, 7.482], [-2.318, 2.62, 7.49], [-6.137, 8.093, 7.748], [-3.852, 6.557, 8.674], [-1.276, 5.737, 8.855], [4.179, 6.707, 8.787], [2.033, 4.76, 8.968], [0.133, 0.446, 8.892], [-0.854, 3.005, 9.993], [2.53, 8.485, 10.135], [3.633, 3.795, 10.753], [0.801, 5.951, 10.853], [-3.897, 5.027, 10.869], [-1.898, 7.832, 10.867], [5.561, 6.507, 10.925], [-0.099, 10.458, 10.954], [-6.52, 7.095, 10.948], [3.183, 6.143, 11.901], [-1.523, 5.446, 11.881], [1.296, 3.525, 11.911], [-4.207, 7.423, 11.945], [-2.408, 10.09, 12.028], [-0.512, 0.901, 12.118], [0.34, 8.171, 12.094], [-3.326, 2.832, 12.111], [-6.129, 4.829, 12.17], [3.571, 3.855, 13.63], [2.689, 8.418, 13.695], [-1.026, 3.199, 13.648], [0.83, 5.807, 13.652], [-3.778, 5.155, 13.722], [-1.931, 7.761, 13.71], [5.435, 6.465, 13.75], [-0.118, 10.445, 13.796], [-6.525, 7.136, 13.764], [-3.326, 2.85, 15.344], [-1.472, 5.473, 15.301], [0.374, 8.101, 15.348], [-0.555, 0.897, 15.381], [1.295, 3.532, 15.278], [3.128, 6.139, 15.311], [-6.08, 4.82, 15.393], [-4.233, 7.463, 15.317], [-2.42, 10.096, 15.348], [5.449, 6.48, 17.043], [-1.004, 3.197, 17.007], [0.837, 5.817, 17.003], [-0.09, 10.417, 17.067], [-6.537, 7.146, 17.031], [3.608, 3.857, 17.007], [2.679, 8.442, 17.046], [-3.766, 5.159, 17.026], [-1.937, 7.79, 17.026], [-2.39, 10.11, 18.697], [-0.542, 0.898, 18.679], [1.311, 3.542, 18.65], [0.373, 8.127, 18.698], [-6.079, 4.832, 18.683], [-4.222, 7.481, 18.667], [3.149, 6.163, 18.683], [-3.308, 2.867, 18.681], [-1.458, 5.501, 18.67], [-1.922, 7.82, 20.392], [-0.088, 10.435, 20.397], [-6.533, 7.152, 20.317], [0.849, 5.851, 20.381], [2.684, 8.473, 20.399], [-3.751, 5.179, 20.347], [3.618, 3.882, 20.36], [5.466, 6.5, 20.397], [-0.991, 3.22, 20.348]]}, "structure_relaxed_in_r2scan": {"lattice_angstrom": [[8.308, 5.92, 0.0], [-8.308, 5.92, 0.0], [3.89, 0.871, 35.703]], "species": ["Nb", "Nb", "Nb", "Nb", "Nb", "Nb", "Nb", "Nb", "Nb", "Nb", "Nb", "Nb", "Nb", "Nb", "Nb", "Nb", "Nb", "Nb", "As", "As", "As", "As", "As", "As", "As", "Ga", "In", "In", "In", "In", "Ga", "Ga", "As", "Ga", "As", "As", "As", "Ga", "As", "In", "As", "In", "As", "In", "As", "In", "Ga", "As", "Ga", "As", "Ga", "As", "Ga", "As", "As", "In", "As", "In", "As", "In", "As", "In", "Ga", "As", "Ga", "As", "Ga", "As", "Ga", "As", "As", "In", "As", "In", "As", "In", "As", "In", "Ga", "As", "Ga", "As", "Ga", "As", "Ga", "As", "As", "As", "As", "As", "In", "In", "In", "In", "Ga", "Ga", "Ga", "Nb", "Ga", "In", "In", "As", "As", "As", "As", "As", "As", "As", "Nb", "Nb", "Nb", "Nb", "Nb", "Nb", "Nb", "Nb", "Nb", "Nb", "Nb", "Nb", "Nb", "Nb", "Nb", "Nb", "Nb", "Nb", "Nb", "Nb", "Nb", "Nb", "Nb", "Nb", "Nb", "Nb", "Nb", "Nb", "Nb", "Nb", "Nb", "Nb", "Nb", "Nb", "Nb", "Nb", "Nb", "Nb", "Nb", "Nb", "Nb", "Nb", "Nb", "Nb", "Nb", "Nb", "Nb", "Nb", "Nb", "Nb", "Nb", "Nb", "Nb", "Nb"], "cartesian_positions_angstrom": [[-2.54, 2.74, -13.764], [-1.629, 9.95, -13.817], [3.906, 6.027, -13.798], [-5.3, 4.683, -13.749], [1.146, 7.979, -13.784], [0.246, 0.746, -13.788], [-0.729, 5.345, -13.733], [2.039, 3.381, -13.738], [-3.506, 7.31, -13.715], [6.226, 6.343, -12.349], [0.742, 10.288, -12.197], [-0.234, 3.086, -12.1], [3.51, 8.367, -12.131], [-1.174, 7.705, -12.073], [1.641, 5.705, -12.044], [4.398, 3.758, -12.048], [-5.77, 6.99, -12.024], [-3.016, 5.028, -11.965], [1.162, 7.992, -10.971], [-0.71, 5.412, -10.929], [2.094, 3.362, -10.904], [-1.528, 10.092, -10.942], [-3.465, 7.372, -10.88], [4.005, 6.119, -10.931], [-5.304, 4.687, -10.8], [0.116, 0.742, -10.854], [-2.307, 2.402, -10.096], [-3.559, 9.542, -8.867], [1.219, 9.762, -8.762], [0.259, 3.725, -8.828], [4.195, 5.904, -7.285], [0.138, 11.889, -7.251], [6.259, 7.313, -7.503], [0.064, 5.987, -7.236], [-2.062, 7.442, -7.474], [2.122, 7.404, -7.427], [-6.204, 7.499, -7.504], [-4.143, 6.363, -6.846], [-4.154, 4.557, -5.193], [2.077, 8.88, -5.193], [0.0, 10.478, -5.193], [-2.077, 8.88, -5.193], [0.0, 4.557, -5.193], [-2.077, 2.96, -5.193], [4.154, 4.557, -5.193], [2.077, 2.96, -5.193], [-4.154, 5.92, -3.116], [2.077, 7.283, -3.116], [-8.308, 5.92, -3.116], [-2.077, 7.283, -3.116], [0.0, 5.92, -3.116], [6.231, 7.283, -3.116], [4.154, 5.92, -3.116], [-6.231, 7.283, -3.116], [-4.154, 4.557, -1.038], [2.077, 8.88, -1.038], [0.0, 10.478, -1.038], [-2.077, 8.88, -1.038], [0.0, 4.557, -1.038], [-2.077, 2.96, -1.038], [4.154, 4.557, -1.038], [2.077, 2.96, -1.038], [-4.154, 5.92, 1.038], [2.077, 7.283, 1.038], [-8.308, 5.92, 1.038], [-2.077, 7.283, 1.038], [0.0, 5.92, 1.038], [6.231, 7.283, 1.038], [4.154, 5.92, 1.038], [-6.231, 7.283, 1.038], [-4.154, 4.557, 3.116], [2.077, 8.88, 3.116], [0.0, 10.478, 3.116], [-2.077, 8.88, 3.116], [0.0, 4.557, 3.116], [-2.077, 2.96, 3.116], [4.154, 4.557, 3.116], [2.077, 2.96, 3.116], [-4.154, 5.92, 5.193], [2.077, 7.283, 5.193], [-8.308, 5.92, 5.193], [-2.077, 7.283, 5.193], [0.0, 5.92, 5.193], [6.231, 7.283, 5.193], [4.154, 5.92, 5.193], [-6.231, 7.283, 5.193], [-4.093, 4.578, 7.209], [0.116, 4.504, 7.216], [-0.137, 10.464, 7.281], [4.049, 4.548, 7.284], [2.052, 8.941, 7.339], [-2.188, 8.657, 7.534], [-2.269, 2.599, 7.532], [-6.197, 8.145, 7.719], [-3.971, 6.602, 8.727], [-1.367, 5.639, 8.866], [4.234, 6.662, 8.762], [2.08, 4.791, 8.966], [0.048, 0.596, 8.863], [-1.01, 3.04, 10.17], [2.526, 8.395, 10.147], [3.63, 3.769, 10.718], [0.793, 5.916, 10.829], [-3.921, 4.966, 10.845], [-1.933, 7.836, 10.8], [5.532, 6.513, 10.908], [-0.096, 10.398, 10.903], [-6.552, 7.075, 10.875], [3.166, 6.09, 11.95], [-1.553, 5.464, 11.836], [1.308, 3.493, 11.88], [-4.234, 7.382, 11.895], [-2.425, 10.089, 12.012], [-0.523, 0.855, 12.105], [0.307, 8.126, 12.087], [-3.376, 2.806, 12.157], [-6.148, 4.807, 12.15], [3.567, 3.826, 13.609], [2.644, 8.404, 13.673], [-1.02, 3.175, 13.598], [0.803, 5.784, 13.63], [-3.797, 5.134, 13.686], [-1.969, 7.753, 13.663], [5.424, 6.455, 13.728], [-0.123, 10.41, 13.757], [-6.548, 7.113, 13.721], [-3.341, 2.844, 15.295], [-1.485, 5.45, 15.264], [0.335, 8.09, 15.33], [-0.566, 0.876, 15.323], [1.288, 3.505, 15.242], [3.106, 6.134, 15.306], [-6.098, 4.804, 15.355], [-4.238, 7.442, 15.274], [-2.44, 10.083, 15.326], [5.435, 6.48, 17.005], [-1.003, 3.183, 16.942], [0.819, 5.798, 16.948], [-0.122, 10.408, 17.016], [-6.541, 7.136, 16.97], [3.592, 3.852, 16.965], [2.638, 8.426, 17.016], [-3.77, 5.142, 16.963], [-1.955, 7.772, 16.978], [-2.404, 10.13, 18.652], [-0.552, 0.898, 18.63], [1.313, 3.534, 18.607], [0.357, 8.135, 18.661], [-6.101, 4.819, 18.619], [-4.214, 7.475, 18.609], [3.139, 6.176, 18.656], [-3.318, 2.868, 18.628], [-1.456, 5.493, 18.628], [-1.912, 7.824, 20.33], [-0.093, 10.464, 20.329], [-6.518, 7.162, 20.252], [0.853, 5.862, 20.346], [2.676, 8.503, 20.341], [-3.74, 5.187, 20.273], [3.628, 3.902, 20.318], [5.471, 6.538, 20.329], [-0.978, 3.245, 20.29]]}}, {"contact_face": "(110)", "contact_strains_percent": [3.5, 2.7], "area_angstrom2": 49.2, "formula": "As29Ga14In12Nb36", "electron_barrier_eV": -0.17, "hole_barrier_eV": 0.69, "interface_energy_J_per_m2": 0.29, "rough_electron_barriers_at_the_semiconductors_upper_and_lower_faces_from_the_field_in_its_middle_eV": [-0.01, -0.34], "k_mesh": [4, 4, 1], "largest_force_eV_per_angstrom": 0.108, "relaxation_settled": true, "thickest_mixed_layer_angstrom": 0.4, "contact_atoms": 36, "contact_atoms_over_3.6_angstrom_from_the_semiconductors": 20, "structure_from_the_learned_potential": {"lattice_angstrom": [[0.0, 5.92, 0.0], [-8.308, 0.0, 0.0], [3.44, -2.882, 41.011]], "species": ["Nb", "Nb", "Nb", "Nb", "Nb", "Nb", "As", "Nb", "Nb", "Nb", "Nb", "Nb", "Ga", "As", "Ga", "As", "As", "As", "In", "As", "In", "Ga", "Ga", "As", "As", "As", "In", "As", "In", "Ga", "As", "Ga", "As", "As", "In", "As", "In", "Ga", "As", "Ga", "As", "As", "In", "As", "In", "Ga", "As", "Ga", "As", "As", "As", "In", "In", "Ga", "As", "Ga", "As", "As", "In", "As", "In", "Nb", "Ga", "Ga", "As", "As", "As", "Nb", "Nb", "Nb", "Nb", "Nb", "Nb", "Nb", "Nb", "Nb", "Nb", "Nb", "Nb", "Nb", "Nb", "Nb", "Nb", "Nb", "Nb", "Nb", "Nb", "Nb", "Nb", "Nb", "Nb"], "cartesian_positions_angstrom": [[-6.476, 3.734, -16.042], [-6.537, 0.807, -15.923], [-3.777, 1.822, -15.88], [-1.003, 5.754, -15.884], [-3.751, 4.776, -15.873], [-0.993, 2.804, -15.86], [-7.779, 4.579, -13.931], [-7.931, 1.763, -13.673], [-5.275, 5.877, -13.632], [-2.468, 0.764, -13.605], [-5.25, 2.934, -13.625], [-2.336, 3.7, -13.524], [-0.959, 5.329, -11.635], [-3.921, 1.768, -11.671], [-3.924, 4.836, -11.639], [-1.151, 2.126, -11.634], [-6.432, 1.381, -11.604], [-8.295, 4.714, -9.406], [-6.301, 2.966, -9.423], [-4.117, 4.431, -9.233], [-1.943, 2.973, -9.173], [-4.189, 5.919, -7.262], [-8.285, 5.937, -7.241], [-6.246, 1.392, -7.309], [-2.074, 1.291, -7.236], [-4.154, 4.557, -5.193], [-6.231, 2.96, -5.193], [-8.308, 4.557, -5.193], [-2.077, 2.96, -5.193], [-4.154, 0.0, -3.116], [-6.231, 1.363, -3.116], [-8.308, 0.0, -3.116], [-2.077, 1.363, -3.116], [-4.154, 4.557, -1.038], [-6.231, 2.96, -1.038], [-8.308, 4.557, -1.038], [-2.077, 2.96, -1.038], [-4.154, 0.0, 1.038], [-6.231, 1.363, 1.038], [-8.308, 0.0, 1.038], [-2.077, 1.363, 1.038], [-4.154, 4.557, 3.116], [-6.231, 2.96, 3.116], [-8.308, 4.557, 3.116], [-2.077, 2.96, 3.116], [-4.154, 0.0, 5.193], [-6.231, 1.363, 5.193], [-8.308, 0.0, 5.193], [-2.077, 1.363, 5.193], [-0.032, 4.523, 7.22], [-4.128, 4.559, 7.29], [-6.216, 2.998, 7.246], [-2.1, 2.901, 7.319], [-8.291, 5.923, 9.226], [-6.217, 1.322, 9.266], [-4.169, 5.885, 9.391], [-2.088, 1.326, 9.461], [-8.219, 4.593, 11.228], [-2.058, 3.12, 11.401], [-4.313, 4.456, 11.444], [-6.359, 2.726, 11.42], [-7.498, 4.63, 13.764], [-6.906, 1.531, 13.794], [-4.541, 5.064, 13.85], [-1.384, 3.134, 14.084], [-1.393, 6.015, 14.112], [-4.405, 1.976, 14.162], [-3.087, 3.85, 15.951], [-5.843, 5.98, 15.979], [-3.015, 0.855, 15.998], [-5.87, 3.032, 16.002], [-0.226, 1.909, 16.029], [-0.327, 4.846, 16.201], [-4.47, 1.913, 18.29], [-4.453, 4.875, 18.293], [-1.717, 2.853, 18.299], [-7.203, 0.92, 18.331], [-1.711, 5.832, 18.342], [-7.19, 3.866, 18.371], [-0.306, 1.879, 20.57], [-0.302, 4.832, 20.59], [-3.082, 3.85, 20.561], [-5.834, 2.882, 20.573], [-3.086, 0.899, 20.558], [-5.833, 5.842, 20.579], [-1.688, 2.856, 22.836], [-1.65, 5.805, 22.796], [-4.471, 4.837, 22.848], [-7.247, 3.86, 22.844], [-4.48, 1.887, 22.838], [-7.216, 0.901, 22.874]]}, "structure_relaxed_in_r2scan": {"lattice_angstrom": [[0.0, 5.92, 0.0], [-8.308, 0.0, 0.0], [3.459, -2.857, 40.954]], "species": ["Nb", "Nb", "Nb", "Nb", "Nb", "Nb", "As", "Nb", "Nb", "Nb", "Nb", "Nb", "Ga", "As", "Ga", "As", "As", "As", "In", "As", "In", "Ga", "Ga", "As", "As", "As", "In", "As", "In", "Ga", "As", "Ga", "As", "As", "In", "As", "In", "Ga", "As", "Ga", "As", "As", "In", "As", "In", "Ga", "As", "Ga", "As", "As", "As", "In", "In", "Ga", "As", "Ga", "As", "As", "In", "As", "In", "Nb", "Ga", "Ga", "As", "As", "As", "Nb", "Nb", "Nb", "Nb", "Nb", "Nb", "Nb", "Nb", "Nb", "Nb", "Nb", "Nb", "Nb", "Nb", "Nb", "Nb", "Nb", "Nb", "Nb", "Nb", "Nb", "Nb", "Nb", "Nb"], "cartesian_positions_angstrom": [[-6.477, 3.762, -16.012], [-6.544, 0.819, -15.954], [-3.755, 1.804, -15.903], [-1.027, 5.804, -15.998], [-3.741, 4.759, -15.885], [-0.987, 2.837, -15.908], [-7.89, 4.751, -13.975], [-7.905, 1.827, -13.733], [-5.29, 5.921, -13.612], [-2.395, 0.78, -13.633], [-5.235, 2.944, -13.644], [-2.341, 3.711, -13.532], [-1.077, 5.303, -11.569], [-3.865, 1.785, -11.71], [-4.004, 4.837, -11.637], [-1.094, 2.122, -11.646], [-6.442, 1.462, -11.631], [-8.301, 4.678, -9.383], [-6.291, 2.944, -9.43], [-4.12, 4.427, -9.227], [-1.957, 2.941, -9.189], [-4.192, 5.92, -7.267], [-8.283, 5.927, -7.249], [-6.246, 1.39, -7.298], [-2.073, 1.286, -7.225], [-4.154, 4.557, -5.193], [-6.231, 2.96, -5.193], [-8.308, 4.557, -5.193], [-2.077, 2.96, -5.193], [-4.154, 0.0, -3.116], [-6.231, 1.363, -3.116], [-8.308, 0.0, -3.116], [-2.077, 1.363, -3.116], [-4.154, 4.557, -1.038], [-6.231, 2.96, -1.038], [-8.308, 4.557, -1.038], [-2.077, 2.96, -1.038], [-4.154, 0.0, 1.038], [-6.231, 1.363, 1.038], [-8.308, 0.0, 1.038], [-2.077, 1.363, 1.038], [-4.154, 4.557, 3.116], [-6.231, 2.96, 3.116], [-8.308, 4.557, 3.116], [-2.077, 2.96, 3.116], [-4.154, 0.0, 5.193], [-6.231, 1.363, 5.193], [-8.308, 0.0, 5.193], [-2.077, 1.363, 5.193], [-0.044, 4.512, 7.209], [-4.131, 4.564, 7.289], [-6.217, 3.002, 7.251], [-2.114, 2.893, 7.336], [-8.295, 5.905, 9.226], [-6.232, 1.316, 9.25], [-4.187, 5.877, 9.417], [-2.096, 1.311, 9.466], [-8.218, 4.606, 11.246], [-2.05, 3.136, 11.389], [-4.327, 4.431, 11.452], [-6.4, 2.706, 11.413], [-7.483, 4.656, 13.841], [-6.938, 1.573, 13.762], [-4.546, 4.992, 13.874], [-1.422, 3.166, 14.149], [-1.441, 6.006, 14.114], [-4.422, 1.905, 14.129], [-3.097, 3.933, 16.032], [-5.874, 5.987, 15.934], [-3.006, 0.919, 16.032], [-5.849, 3.065, 15.985], [-0.206, 1.935, 16.067], [-0.323, 4.874, 16.235], [-4.456, 1.925, 18.314], [-4.441, 4.888, 18.302], [-1.696, 2.919, 18.338], [-7.206, 0.964, 18.329], [-1.7, 5.926, 18.345], [-7.152, 3.889, 18.362], [-0.285, 1.893, 20.55], [-0.275, 4.839, 20.579], [-3.054, 3.87, 20.548], [-5.803, 2.931, 20.535], [-3.038, 0.901, 20.543], [-5.782, 5.868, 20.536], [-1.624, 2.875, 22.796], [-1.624, 5.852, 22.792], [-4.441, 4.835, 22.774], [-7.22, 3.892, 22.789], [-4.44, 1.867, 22.768], [-7.208, 0.923, 22.808]]}}, {"contact_face": "(110)", "contact_strains_percent": [2.3, -4.1], "area_angstrom2": 98.4, "formula": "As53Ga25In24Nb75", "electron_barrier_eV": -0.13, "hole_barrier_eV": 0.64, "interface_energy_J_per_m2": 0.35, "k_mesh": [4, 2, 1], "largest_force_eV_per_angstrom": 0.02, "relaxation_settled": true, "thickest_mixed_layer_angstrom": 2.4, "contact_atoms": 75, "contact_atoms_over_3.6_angstrom_from_the_semiconductors": 39, "structure_from_the_learned_potential": {"lattice_angstrom": [[4.154, 5.92, 0.0], [-12.462, 5.92, 0.0], [4.469, 0.61, 39.365]], "species": ["Nb", "Nb", "Nb", "Nb", "Nb", "Nb", "Nb", "Nb", "Nb", "Nb", "Nb", "Nb", "Nb", "As", "Nb", "Nb", "Nb", "Nb", "Nb", "Nb", "Nb", "Nb", "Nb", "Nb", "Nb", "Nb", "As", "As", "As", "As", "Ga", "Ga", "Ga", "Ga", "Ga", "As", "In", "As", "As", "As", "In", "In", "In", "Ga", "Ga", "Ga", "Ga", "As", "As", "As", "As", "As", "In", "As", "In", "As", "In", "As", "In", "Ga", "As", "Ga", "As", "Ga", "As", "Ga", "As", "As", "In", "As", "In", "As", "In", "As", "In", "Ga", "As", "Ga", "As", "Ga", "As", "Ga", "As", "As", "In", "As", "In", "As", "In", "As", "In", "Ga", "As", "Ga", "As", "Ga", "As", "Ga", "As", "As", "As", "As", "As", "In", "In", "In", "In", "As", "Ga", "Ga", "Ga", "In", "As", "As", "As", "In", "In", "In", "As", "Ga", "As", "Nb", "As", "As", "Nb", "Nb", "Nb", "Nb", "Nb", "Nb", "Nb", "Nb", "Nb", "As", "As", "Nb", "As", "As", "Nb", "Nb", "Nb", "Nb", "Nb", "Nb", "Nb", "Nb", "Nb", "Nb", "Nb", "Nb", "Nb", "Nb", "Nb", "Nb", "Nb", "Nb", "Nb", "Nb", "Nb", "Nb", "Nb", "Nb", "Nb", "Nb", "Nb", "Nb", "Nb", "Nb", "Nb", "Nb", "Nb", "Nb", "Nb", "Nb", "Nb", "Nb", "Nb"], "cartesian_positions_angstrom": [[-0.453, 6.455, -16.353], [-1.066, 3.754, -16.297], [-1.655, 1.024, -16.297], [-3.979, 3.304, -16.264], [-9.042, 5.124, -16.105], [-6.163, 5.539, -16.092], [1.856, 4.219, -16.169], [-7.743, 10.605, -16.102], [-3.327, 6.006, -16.15], [-8.417, 7.886, -16.062], [-2.663, 8.725, -16.124], [-11.25, 7.426, -16.121], [-5.537, 8.274, -16.047], [-2.802, 2.197, -14.143], [0.712, 5.436, -14.003], [-1.404, 7.446, -13.887], [-2.158, 4.822, -13.84], [3.581, 5.993, -13.843], [-3.759, 9.849, -13.773], [-7.314, 6.666, -13.736], [-5.035, 4.296, -13.782], [0.03, 2.748, -13.832], [-6.665, 9.438, -13.683], [-10.128, 6.258, -13.667], [-4.379, 7.088, -13.633], [-9.51, 9.087, -13.614], [-2.499, 8.609, -11.932], [2.1, 5.048, -11.841], [-6.09, 7.723, -11.725], [-11.18, 7.616, -11.728], [-0.669, 5.034, -11.642], [-3.435, 5.451, -11.601], [-7.55, 10.876, -11.559], [-1.494, 1.681, -11.679], [-8.422, 5.596, -11.528], [-4.044, 4.619, -9.355], [-10.461, 8.976, -9.426], [-8.366, 4.689, -9.263], [-0.174, 4.508, -9.26], [-8.194, 10.332, -9.23], [-2.082, 9.09, -9.35], [-2.154, 2.773, -9.359], [-6.104, 8.774, -9.279], [-8.274, 11.833, -7.25], [-4.083, 5.918, -7.248], [-0.039, 5.93, -7.247], [-8.349, 5.991, -7.197], [-2.065, 7.358, -7.351], [-10.407, 7.34, -7.325], [-2.088, 1.287, -7.243], [-6.183, 7.212, -7.23], [-8.308, 4.557, -5.193], [-6.231, 8.88, -5.193], [-4.154, 4.557, -5.193], [-6.231, 2.96, -5.193], [-8.308, 10.478, -5.193], [-10.385, 8.88, -5.193], [0.0, 4.557, -5.193], [-2.077, 2.96, -5.193], [-8.308, 5.92, -3.116], [-6.231, 7.283, -3.116], [-4.154, 5.92, -3.116], [-2.077, 7.283, -3.116], [-12.462, 5.92, -3.116], [-10.385, 7.283, -3.116], [0.0, 5.92, -3.116], [-2.077, 1.363, -3.116], [-8.308, 4.557, -1.038], [-6.231, 8.88, -1.038], [-4.154, 4.557, -1.038], [-6.231, 2.96, -1.038], [-8.308, 10.478, -1.038], [-10.385, 8.88, -1.038], [0.0, 4.557, -1.038], [-2.077, 2.96, -1.038], [-8.308, 5.92, 1.038], [-6.231, 7.283, 1.038], [-4.154, 5.92, 1.038], [-2.077, 7.283, 1.038], [-12.462, 5.92, 1.038], [-10.385, 7.283, 1.038], [0.0, 5.92, 1.038], [-2.077, 1.363, 1.038], [-8.308, 4.557, 3.116], [-6.231, 8.88, 3.116], [-4.154, 4.557, 3.116], [-2.077, 8.88, 3.116], [-8.308, 10.478, 3.116], [-10.385, 8.88, 3.116], [0.0, 4.557, 3.116], [-2.077, 2.96, 3.116], [-8.308, 5.92, 5.193], [-6.231, 7.283, 5.193], [-4.154, 5.92, 5.193], [-2.077, 7.283, 5.193], [-12.462, 5.92, 5.193], [-10.385, 7.283, 5.193], [0.0, 5.92, 5.193], [-2.077, 1.363, 5.193], [-0.025, 4.404, 7.163], [-8.365, 4.563, 7.236], [-8.188, 10.403, 7.212], [-4.137, 4.662, 7.328], [-2.047, 8.965, 7.251], [-10.312, 8.859, 7.36], [-6.206, 8.739, 7.36], [-2.18, 2.898, 7.254], [-0.715, 5.068, 9.384], [-8.37, 5.982, 9.218], [-7.961, 11.723, 9.266], [-4.799, 5.488, 9.64], [-1.568, 7.576, 9.616], [-10.414, 7.579, 9.74], [-6.376, 7.397, 9.65], [-1.786, 1.033, 9.108], [-1.208, 2.878, 10.805], [1.452, 5.212, 10.97], [-4.82, 10.338, 11.258], [-7.823, 10.166, 11.313], [-3.338, 4.63, 11.501], [-3.4, 7.206, 11.55], [-8.403, 7.549, 11.602], [0.079, 7.733, 11.822], [-6.214, 4.569, 11.875], [1.219, 2.131, 12.285], [-9.552, 10.026, 13.272], [-6.372, 10.98, 13.55], [-2.249, 3.331, 13.538], [-1.706, 6.22, 13.566], [-3.771, 8.792, 13.544], [-4.534, 5.955, 13.659], [-5.135, 3.156, 13.742], [-7.484, 5.722, 13.772], [-0.436, 0.702, 13.84], [-6.29, 8.196, 13.754], [1.129, 6.56, 13.77], [0.285, 4.104, 13.948], [-9.438, 7.486, 14.039], [-7.955, 9.089, 15.859], [-1.216, 2.284, 15.985], [-5.082, 9.669, 15.971], [-2.778, 7.418, 15.968], [-3.416, 4.67, 16.001], [-11.517, 5.901, 16.016], [1.629, 2.761, 15.973], [-6.326, 4.266, 16.045], [0.091, 7.825, 16.046], [-5.651, 6.963, 16.079], [2.249, 5.417, 16.05], [-0.66, 5.116, 16.142], [-8.642, 6.364, 16.252], [-1.736, 6.252, 18.479], [-5.205, 3.042, 18.44], [-3.93, 8.477, 18.413], [-4.548, 5.764, 18.469], [-7.408, 5.258, 18.503], [-6.187, 10.694, 18.402], [-9.085, 10.259, 18.326], [-6.822, 8.006, 18.393], [-9.731, 7.54, 18.401], [-0.151, 1.163, 18.332], [1.147, 6.662, 18.415], [0.486, 3.916, 18.392], [-2.367, 3.496, 18.428], [-2.824, 7.344, 20.885], [-6.326, 4.145, 20.877], [-5.046, 9.596, 20.849], [-5.675, 6.888, 20.863], [-8.542, 6.393, 20.781], [-11.457, 5.936, 20.73], [2.258, 5.492, 20.753], [-7.928, 9.139, 20.761], [1.632, 2.759, 20.738], [-1.266, 2.311, 20.769], [0.031, 7.8, 20.856], [-0.627, 5.072, 20.804], [-3.479, 4.606, 20.863]]}, "structure_relaxed_in_r2scan": {"lattice_angstrom": [[4.154, 5.92, 0.0], [-12.462, 5.92, 0.0], [4.491, 0.695, 39.255]], "species": ["Nb", "Nb", "Nb", "Nb", "Nb", "Nb", "Nb", "Nb", "Nb", "Nb", "Nb", "Nb", "Nb", "As", "Nb", "Nb", "Nb", "Nb", "Nb", "Nb", "Nb", "Nb", "Nb", "Nb", "Nb", "Nb", "As", "As", "As", "As", "Ga", "Ga", "Ga", "Ga", "Ga", "As", "In", "As", "As", "As", "In", "In", "In", "Ga", "Ga", "Ga", "Ga", "As", "As", "As", "As", "As", "In", "As", "In", "As", "In", "As", "In", "Ga", "As", "Ga", "As", "Ga", "As", "Ga", "As", "As", "In", "As", "In", "As", "In", "As", "In", "Ga", "As", "Ga", "As", "Ga", "As", "Ga", "As", "As", "In", "As", "In", "As", "In", "As", "In", "Ga", "As", "Ga", "As", "Ga", "As", "Ga", "As", "As", "As", "As", "As", "In", "In", "In", "In", "As", "Ga", "Ga", "Ga", "In", "As", "As", "As", "In", "In", "In", "As", "Ga", "As", "Nb", "As", "As", "Nb", "Nb", "Nb", "Nb", "Nb", "Nb", "Nb", "Nb", "Nb", "As", "As", "Nb", "As", "As", "Nb", "Nb", "Nb", "Nb", "Nb", "Nb", "Nb", "Nb", "Nb", "Nb", "Nb", "Nb", "Nb", "Nb", "Nb", "Nb", "Nb", "Nb", "Nb", "Nb", "Nb", "Nb", "Nb", "Nb", "Nb", "Nb", "Nb", "Nb", "Nb", "Nb", "Nb", "Nb", "Nb", "Nb", "Nb", "Nb", "Nb", "Nb", "Nb"], "cartesian_positions_angstrom": [[-0.478, 6.42, -16.277], [-1.096, 3.718, -16.249], [-1.694, 0.995, -16.287], [-4.004, 3.285, -16.237], [-9.029, 5.105, -16.052], [-6.177, 5.506, -16.071], [1.843, 4.183, -16.161], [-7.716, 10.617, -16.064], [-3.338, 5.988, -16.14], [-8.389, 7.867, -16.0], [-2.686, 8.702, -16.123], [-11.233, 7.401, -16.102], [-5.539, 8.274, -16.031], [-2.813, 2.124, -14.108], [0.688, 5.385, -13.971], [-1.41, 7.417, -13.859], [-2.173, 4.764, -13.824], [3.584, 5.932, -13.836], [-3.78, 9.842, -13.758], [-7.31, 6.641, -13.692], [-5.055, 4.324, -13.781], [-0.01, 2.698, -13.823], [-6.619, 9.447, -13.66], [-10.136, 6.254, -13.65], [-4.406, 7.084, -13.646], [-9.496, 9.049, -13.636], [-2.53, 8.546, -11.908], [2.129, 5.026, -11.832], [-6.14, 7.685, -11.67], [-11.147, 7.658, -11.705], [-0.699, 5.108, -11.631], [-3.473, 5.502, -11.597], [-7.538, 10.912, -11.559], [-1.467, 1.644, -11.66], [-8.391, 5.604, -11.504], [-4.054, 4.594, -9.357], [-10.464, 9.026, -9.424], [-8.374, 4.674, -9.24], [-0.19, 4.542, -9.258], [-8.18, 10.349, -9.233], [-2.093, 9.08, -9.36], [-2.144, 2.766, -9.375], [-6.111, 8.762, -9.253], [-8.266, 11.839, -7.254], [-4.082, 5.899, -7.258], [-0.045, 5.937, -7.246], [-8.357, 5.998, -7.196], [-2.075, 7.356, -7.338], [-10.408, 7.359, -7.327], [-2.084, 1.29, -7.237], [-6.183, 7.196, -7.207], [-8.308, 4.557, -5.193], [-6.231, 8.88, -5.193], [-4.154, 4.557, -5.193], [-6.231, 2.96, -5.193], [-8.308, 10.478, -5.193], [-10.385, 8.88, -5.193], [0.0, 4.557, -5.193], [-2.077, 2.96, -5.193], [-8.308, 5.92, -3.116], [-6.231, 7.283, -3.116], [-4.154, 5.92, -3.116], [-2.077, 7.283, -3.116], [-12.462, 5.92, -3.116], [-10.385, 7.283, -3.116], [0.0, 5.92, -3.116], [-2.077, 1.363, -3.116], [-8.308, 4.557, -1.038], [-6.231, 8.88, -1.038], [-4.154, 4.557, -1.038], [-6.231, 2.96, -1.038], [-8.308, 10.478, -1.038], [-10.385, 8.88, -1.038], [0.0, 4.557, -1.038], [-2.077, 2.96, -1.038], [-8.308, 5.92, 1.038], [-6.231, 7.283, 1.038], [-4.154, 5.92, 1.038], [-2.077, 7.283, 1.038], [-12.462, 5.92, 1.038], [-10.385, 7.283, 1.038], [0.0, 5.92, 1.038], [-2.077, 1.363, 1.038], [-8.308, 4.557, 3.116], [-6.231, 8.88, 3.116], [-4.154, 4.557, 3.116], [-2.077, 8.88, 3.116], [-8.308, 10.478, 3.116], [-10.385, 8.88, 3.116], [0.0, 4.557, 3.116], [-2.077, 2.96, 3.116], [-8.308, 5.92, 5.193], [-6.231, 7.283, 5.193], [-4.154, 5.92, 5.193], [-2.077, 7.283, 5.193], [-12.462, 5.92, 5.193], [-10.385, 7.283, 5.193], [0.0, 5.92, 5.193], [-2.077, 1.363, 5.193], [-0.039, 4.4, 7.157], [-8.369, 4.588, 7.252], [-8.196, 10.394, 7.195], [-4.147, 4.64, 7.298], [-2.076, 8.96, 7.255], [-10.325, 8.845, 7.385], [-6.2, 8.736, 7.375], [-2.181, 2.879, 7.27], [-0.81, 5.052, 9.375], [-8.317, 5.995, 9.281], [-8.024, 11.743, 9.252], [-4.803, 5.48, 9.604], [-1.573, 7.585, 9.624], [-10.432, 7.559, 9.755], [-6.31, 7.445, 9.684], [-1.872, 1.008, 9.114], [-1.273, 2.842, 10.846], [1.325, 5.146, 10.979], [-4.83, 10.27, 11.28], [-7.881, 10.19, 11.262], [-3.381, 4.741, 11.51], [-3.267, 7.325, 11.728], [-8.407, 7.624, 11.634], [0.092, 7.828, 11.81], [-6.211, 4.657, 11.91], [1.14, 2.029, 12.262], [-9.644, 9.94, 13.193], [-6.424, 10.94, 13.534], [-2.343, 3.394, 13.567], [-1.706, 6.191, 13.638], [-3.826, 8.813, 13.698], [-4.54, 5.974, 13.73], [-5.189, 3.16, 13.767], [-7.495, 5.744, 13.829], [-0.474, 0.599, 13.842], [-6.315, 8.2, 13.851], [1.11, 6.542, 13.732], [0.217, 4.05, 13.893], [-9.512, 7.434, 14.056], [-7.953, 9.144, 15.902], [-1.187, 2.314, 15.928], [-5.078, 9.72, 16.064], [-2.765, 7.44, 16.056], [-3.432, 4.673, 16.076], [-11.482, 5.981, 15.986], [1.662, 2.841, 15.981], [-6.307, 4.264, 16.103], [0.071, 7.865, 16.037], [-5.64, 6.989, 16.16], [2.275, 5.464, 16.016], [-0.632, 5.125, 16.119], [-8.618, 6.426, 16.285], [-1.701, 6.264, 18.477], [-5.192, 3.07, 18.444], [-3.906, 8.534, 18.458], [-4.521, 5.797, 18.502], [-7.384, 5.317, 18.525], [-6.191, 10.764, 18.408], [-9.087, 10.317, 18.317], [-6.792, 8.072, 18.425], [-9.693, 7.592, 18.395], [-0.13, 1.208, 18.294], [1.165, 6.697, 18.378], [0.509, 3.951, 18.374], [-2.337, 3.505, 18.398], [-2.789, 7.399, 20.85], [-6.298, 4.215, 20.879], [-5.008, 9.681, 20.83], [-5.614, 6.96, 20.827], [-8.503, 6.481, 20.753], [-11.449, 5.985, 20.703], [2.261, 5.543, 20.694], [-7.916, 9.202, 20.771], [1.629, 2.805, 20.699], [-1.261, 2.344, 20.728], [0.04, 7.821, 20.789], [-0.614, 5.096, 20.733], [-3.457, 4.641, 20.811]]}}], "notes_on_the_results": {"notes": ["in cells 2 and 3 the two interfaces together are rich in the semiconductor's anions, as the search could choose among a face's endings and add atoms; a real contact with fewer to draw on could have another barrier", "at electron barriers under 0.17 eV the Fermi level is inside r²SCAN's own conduction band, whose electrons may hold the barrier up", "in 2 of its 3 cells the two crystals have mixed, so the interface isn't abrupt: the barrier there is that of the mixed layer found, and not of the contact's own crystal and face, and the interface energy includes the heat of that reaction, as far as this thin cell and short search let it go", "the search could add or remove atoms at the chemical potentials given, as if from a reservoir, and the interface energy includes what that gained; had the two crystals been their only source, with pure elements left over or the alloy's proportions shifted, the same cells would give 0.38 J/m², or less if those elements reacted in turn", "the calculated gap is 0.2 to 0.4 eV narrower than the measured one"]}, "run_times": ["structure search with the learned potential PET-MAD, 3 runs (91 to 177 atoms): 492 to 966 s each on 16 vCPUs (AMD EPYC).", "r²SCAN relaxation in our DFT code, 2 runs (91 to 162 atoms): 240 to 293 s each on 16 vCPUs (AMD EPYC).", "r²SCAN single point in our DFT code (162 atoms): 725 s on 60 vCPUs (AMD EPYC).", "r²SCAN single point in our DFT code (91 atoms): 97 s on 16 vCPUs (AMD EPYC).", "r²SCAN relaxation in our DFT code (177 atoms): 273 s on 60 vCPUs (AMD EPYC).", "r²SCAN single point in our DFT code (177 atoms): 355 s on 60 vCPUs (AMD EPYC)."]}